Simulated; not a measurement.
{"formula": "YPtIn", "space_group": "P-62m", "property": "phonon-limited electrical resistivity", "method": {"name": "Harmonic phonons and their coupling to the electrons by linear response in PBEsol, with spin–orbit coupling, and then the Boltzmann equation, whose result our own script scales to the converged plasma energy", "program": "dft", "known_error": "In our tests on 16 heavy metals it gave 0.6 to 1.3 times the measured resistivities, and typically 0.85 times."}, "notes": ["The mesh of phonons stands for a supercell 11 Å wide. The electrons' smearing of 0.4 eV, with which the phonons were calculated, can hide a weak charge-density wave. For the sums over the Fermi surface, the phonons and their coupling were interpolated onto a much denser mesh.", "The resistivity that is given without an axis is the inverse of the conductivity's mean over directions, the mean free path is a mean too, and the plasma energy a root mean square.", "In our tests on 19 superconductors, which were without spin–orbit coupling, λ in PBEsol missed the value inferred from experiment by a factor of 1.4 on average.", "It's in PBEsol since we don't run r²SCAN's linear response with spin–orbit coupling."], "caution": "Some of these results are doubtful; see the notes after them.", "structure": {"cell": {"a": 7.642, "c": 3.858}, "sites": [["Y", "3f", 0.4067, 0, 0], ["Pt", "1a", 0, 0, 0], ["Pt", "2d", "1/3", "2/3", 0.5], ["In", "3g", 0.7404, 0, 0.5]], "relaxed_in": "r²SCAN", "starting_structure": "a calculated one from the Materials Project"}, "values": {"resistivity_300K_microohm_cm": 49, "resistivity_by_axis_300K_microohm_cm": {"a": 74, "c": 29}, "resistivity_rise_300K_percent_per_K": 0.35, "resistivity_77K_microohm_cm": 9.4, "resistivity_of_8nm_wire_along_best_of_three_axes_300K_microohm_cm": 34, "current_weighted_mean_free_path_300K_nm": 4.8, "drude_lifetime_300K_fs": 8.8, "electronic_thermal_conductivity_by_wiedemann_franz_300K_W_per_m_K": 15, "plasma_energy_eV": 3.4, "plasma_energy_by_axis_eV": {"a": 2.7, "c": 4.4}, "root_mean_square_fermi_speed_1e6_m_per_s": 0.34, "states_of_both_spins_at_fermi_level_per_eV_per_atom": 0.81, "electron_phonon_coupling_lambda": 0.51, "transport_electron_phonon_coupling": 0.53, "phonon_energy_below_which_half_of_the_transport_coupling_lies_meV": 13, "phonon_energy_below_which_half_of_the_resistivity_at_77K_lies_meV": 11}, "ground_state": {"method": "r²SCAN", "program": "dft", "energy_above_hull_meV_per_atom": 0, "magnetic_order": "none"}, "notes_on_the_results": {"notes": ["The values aren't for the structure given, but for the one to which it relaxes again in PBEsol without spin–orbit coupling, where its volume is 2.6% smaller.", "In μΩ cm, the resistivity is 1207 times the transport coupling, λ_tr, over the square of the plasma energy in eV, times 0.98 for how fully 300 K excites the phonons, and times 0.89 for the rest: the current favours the states that scatter least, and the bands change within kT of the Fermi level. The rise with temperature and the value at 77 K are by Ziman's formula, which at 77 K lay 10 to 80% above the full Boltzmann equation in our tests.", "The wire is a square one along c, the best of three directions at right angles, whose walls scatter every electron diffusely. Wires in other directions may differ: in our two tests on cubic metals, they gave up to 7% more in NiAl, and about twice as much in ReO₃.", "The mean free path isn't scaled to the converged plasma energy, and its convergence with the mesh for the Fermi surface wasn't checked. With an eighth of the points on the mesh for the Fermi surface, the resistivity comes out 2% higher, and changes by up to 3% along single directions, and the wire's differs by 2%. The full mesh's density of states is within 3% of the converged one. The phonons' own mesh wasn't refined. At q = (0, 0, 0.5) and q = (0.5, 0, 0.5) in the reciprocal axes of the cell that is given, where a distortion would double the primitive cell, the phonons are merely interpolated, so an instability there could be missed.", "The Fermi level lies on a narrow peak, where the density of states is 30% above its mean over about 0.2 eV either way. The smeared phonons don't feel that peak, and scattering would wash it out, so λ may be too high.", "The remaining notes are on the crystal's structure and ground state.", "Learned potentials relaxed some other structures of this formula and put them higher, and DFT didn't calculate them, so one may still be lower."]}, "run_times": {"this_property": ["PBEsol single point, 2 runs (9 atoms): 8 s (54 k-points) and 14 s (637 k-points) on 4 vCPUs (AMD EPYC).", "PBEsol relaxation (9 atoms, 250 k-points, 5 steps): 21 s on 4 vCPUs (AMD EPYC).", "PBEsol relaxation (9 atoms, 637 k-points, 6 steps): 12 s on 16 vCPUs (AMD EPYC).", "PBEsol+SOC DFPT electron–phonon coupling with its ground state, Boltzmann resistivity and Eliashberg equations (9 atoms, 324 k-points, 12-point q-mesh, 6,144-point fine k- and q-mesh): 70 min on 60 vCPUs (Intel Xeon).", "Together these used 70 vCPU-hours."]}}